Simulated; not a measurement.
{"formula": "TlBr", "space_group": "Pm-3m", "property": "a first look at the phonon spectrum and its stability", "method": {"name": "harmonic phonons in a learned potential, starting from the crystal as relaxed in r²SCAN+rVV10", "program": "the learned potential PET-OMAD", "settings": {"potential": "PET-OMAD"}, "run_in": "PET-OMAD", "by_quantity": ["standard entropy: PET-OMAD, harmonic, on a structure that the potential relaxed and DFT didn't, at 298 K", "heat capacity: PET-OMAD, harmonic, at constant volume, on a structure that the potential relaxed and DFT didn't, at 298 K", "highest phonon at Γ without LO–TO splitting: PET-OMAD, harmonic, on a structure that the potential relaxed and DFT didn't"], "in_general": "The potential, and not DFT, relaxes the crystal. Force constants come from moving each atom in a supercell. A potential has no electric fields or spins, so the LO–TO splitting is missing. In PET-MAD, 14 of 217 non-magnetic crystals known at room temperature have imaginary modes, and nine in ten of the stable ones' entropies lie within 8% of measured ones (CRC Handbook; Robie and Hemingway, 1995). The potential gives the forces, and no DFT is run. Our own scripts relax the crystal, and find the force constants and frequencies at the calculated wavevectors. phonopy interpolates, and the scripts sum over its modes."}, "notes": ["Dispersion: every mode's frequency in cm⁻¹ along three lines from Γ, in the reciprocal axes of the conventional cell, up to the wave that doubles the primitive cell. A point with * is interpolated."], "values": {"has_no_imaginary_phonon_by_a_learned_potential": true, "lowest_optical_phonon_at_Γ_(negative_if_imaginary)_by_a_learned_potential_in_cm⁻¹": 39, "highest_phonon_at_Γ_without_the_LO_shift_by_a_learned_potential_in_cm⁻¹": 39, "lowest_phonon_among_the_waves_that_double_the_cell_(negative_if_imaginary)_by_a_learned_potential_in_cm⁻¹": 13, "most_imaginary_phonon_(negative_or_0_if_there_is_none)_by_a_learned_potential_in_cm⁻¹": 0, "top_of_the_phonon_spectrum_by_a_learned_potential_in_cm⁻¹": 111, "mean_phonon_frequency_by_a_learned_potential_in_cm⁻¹": 52, "ratio_of_the_lowest_phonon_gap's_upper_edge_to_its_lower_(1_if_there_is_no_gap)_by_a_learned_potential": 1, "zero-point_energy_by_a_learned_potential_in_meV_per_atom": 9.7, "vibrational_entropy_at_298_K_by_a_learned_potential_in_J/(K·mol_of_atoms)": 62.6, "harmonic_heat_capacity_at_298_K_by_a_learned_potential_in_J/(K·mol_of_atoms)": 24.8}, "structure": {"cell": {"a": 3.946}, "sites": [["Tl", "1a", 0, 0, 0], ["Br", "1b", 0.5, 0.5, 0.5]], "relaxed_in": "r²SCAN+rVV10", "starting_structure": "a measured one from the Crystallography Open Database"}, "notes_on_the_results": {"notes": ["Harmonic phonons in the learned potential PET-OMAD, which learned PBEsol, from moving each atom in a supercell at least 22 Å across. The potential itself relaxed the crystal, to 29.95 Å³ per atom, and every value here is for that structure, which DFT didn't relax. The potential has no electric fields, so a polar insulator's LO–TO splitting is missing, and the top of its spectrum may be too low.", "Stability: no mode is imaginary at the wavevectors that were calculated, and the interpolation finds none between them, though it can miss a weak instability to a uniform strain.", "At Γ the optical modes are at 39 (×3) cm⁻¹. The whole spectrum's top is 111 cm⁻¹.", "On the zone's boundary, where a wave doubles the cell, the lowest mode at each point is 13 cm⁻¹ at M, 19 cm⁻¹ at X and 40 cm⁻¹ at R. The softest has 100% of its kinetic energy on Tl. Tl moves furthest.", "The spectrum has no gap wider than 6 cm⁻¹.", "The mean frequency is 52 cm⁻¹. By element it is 34 for Tl and 69 for Br. At 298 K the root-mean-square displacement along one axis is 0.222 Å for Tl and 0.163 Å for Br.", "The zero-point energy is 9.7 meV per atom, and the vibrational free energy, with it, is −116 meV per atom at 298 K, −342 at 600 K and −702 at 1000 K. At 298 K the entropy is 62.6 and the heat capacity at constant volume 24.8 J/(K·mol of atoms), which is 99% of 3R. These leave out anharmonicity, thermal expansion and any part of the electrons or spins.", "Along (ζ, 0, 0), ζ = 0: 0 (×3), 39 (×3); ζ = 1/8*: 10 (×2), 24, 44 (×2), 78; ζ = 1/4: 16 (×2), 45, 50 (×2), 108; ζ = 3/8*: 17 (×2), 55 (×2), 58, 110; ζ = 1/2: 19 (×2), 59 (×2), 63, 106.", "Along (ζ, ζ, 0), ζ = 0: as above; ζ = 1/8*: 13, 18, 31, 47, 48, 92; ζ = 1/4: 17, 28, 49, 51, 57, 94; ζ = 3/8*: 14, 35, 45, 49, 65, 80; ζ = 1/2: 13, 36 (×2), 46, 68 (×2).", "Along (ζ, ζ, ζ), ζ = 0: as above; ζ = 1/8: 19 (×2), 36, 49 (×2), 100; ζ = 1/4: 31 (×2), 45, 68 (×2), 82; ζ = 3/8: 38 (×2), 39, 78, 85 (×2); ζ = 1/2: 40 (×3), 91 (×3)."]}, "run_times": {"this_calculation": ["The learned potential PET-OMAD, relaxation, and finite-displacement phonons in a supercell (256 atoms, 12 displacements): 19 s on 4 vCPUs (AMD EPYC).", "phonopy, phonon spectrum and thermal properties from given force constants (2 atoms): 2 s on 4 vCPUs (AMD EPYC).", "phonopy, phonon dispersion from given force constants (2 atoms): 2 s on 4 vCPUs (AMD EPYC).", "Together these used 92 vCPU-seconds."]}}